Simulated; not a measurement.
{"formula": "Ag2BiO3", "space_group": "Pnn2", "property": "point defect", "of": {"defect": "Ag vacancy", "site": ["Ag", "4c", 0.0278, 0.2532, 0]}, "method": {"name": "HSE06 supercell at one k-point, with the atoms held where r²SCAN left them after a search in PBEsol, and corrected for its size", "program": "VASP 6.6.1, with our DFT code for the band gap and the permittivities, and pydefect 0.10.1 for the correction"}, "notes": ["A shallow level's depth isn't the hybrid's own, since the model takes its mass and permittivity from the study in r²SCAN.", "The remaining notes are on the crystal's structure and ground state.", "r²SCAN puts Cu's and Ag's filled d levels too high, so such a compound's gap is typically 0.8 to 1.5 eV too narrow, and can close."], "caution": "Some of these results are doubtful; see the notes after them.", "structure": {"cell": {"a": 6.041, "b": 6.302, "c": 9.595}, "sites": [["Ag", "4c", 0.0278, 0.2532, 0], ["Ag", "4c", 0.2467, 0.0011, 0.2569], ["Bi", "2a", 0, 0, 0.6459], ["Bi", "2b", 0, 0.5, 0.3554], ["O", "4c", 0.1085, 0.7139, 0.5075], ["O", "4c", 0.1738, 0.6844, 0.1968], ["O", "4c", 0.1969, 0.8214, 0.8186]], "relaxed_in": "r²SCAN", "starting_structure": "a measured one from the Crystallography Open Database"}, "values": {"host_band_gap_eV": 1.58, "stable_charges": [0, -1], "transition_levels": [{"charges": "0/-1", "above_valence_band_eV": 0.04, "below_conduction_band_eV": 1.55, "kind": "shallow acceptor"}]}, "ground_state": {"method": "r²SCAN", "program": "our DFT code", "energy_above_hull_meV_per_atom": 0, "magnetic_order": "none"}, "notes_on_the_results": {"notes": ["Charges from +3 to −1 were calculated, in a supercell of 96 atoms whose images lie 12.1 Å apart. There, at one mean-value k-point, away from Γ, VASP relaxed 15 defect structures with PBEsol, and then, with r²SCAN, the best at each charge that the defect held. A relaxation stops, often at its first step in the second functional, once it is predicted to gain under 4 meV more in the first or 8 meV in the second, and that gain is counted. One that runs out of steps may have up to 50 meV left. The size correction (after Kumagai and Oba) uses a static permittivity of 20 to 23 by axis. Of two sites it is on the one that is lowest at a charge of +1, by 0.06 eV in PBEsol. Its other charges were started only there, and on another site its levels may differ.", "VASP then ran HSE06 on two of the defect's structures and on the perfect cell, with the atoms held. Those are the states that were stable in r²SCAN or might become so, and the hybrid hasn't tested any other charge. The valence-band top is the perfect cell's highest level, moved by r²SCAN's step from its k-point to the true top, and the gap of 1.6 eV is HSE06's by our DFT code. These values leave out spin–orbit coupling, which narrows the ground state's gap by 0.04 eV.", "As the Fermi level rises through the gap, the defect's charge goes from 0 to −1. (0/−1) is shallow: no deeper state of its hole was found, and a hydrogen-like model with a calculated band mass of 1.2 free-electron masses binds it by roughly 0.037 eV. No positive state was found to be stable in the gap.", "Counting from the valence-band top, the study from r²SCAN's energies, in the same gap, has (0/−1) shallow, about 0.037 eV from the valence-band top by a hydrogen-like model.", "At a charge of −1, its 3 nearest O (at first 2.21 to 2.28 Å away) move about 0.05 Å outwards.", "In HSE06 some of the charge is in a band at a charge of 0, so that state is left out.", "These further numbers aren't settled. A state at a charge of 0 isn't counted, since some of the charge is in a band. If it is counted, then by HSE06's own states, at 0 and −1, (0/−1) lies 0.05 eV above the valence-band top. The energy of so spread a hole depends on the cell. At its one k-point, the perfect crystal's highest filled level lies 0.12 eV below the valence-band top, and the hole gains up to 0.09 eV by exchange with itself."], "on_the_method": {"known_error": "This sort of defect wasn't checked systematically, but donors' levels deeper than 0.1 eV were 0.3 eV from measured ones on average, and anion vacancies' 0.5 eV."}}, "run_times": {"this_property": ["Our DFT code, r²SCAN single point (24 atoms, 24 k-points): 17 s on 4 vCPUs (AMD EPYC).", "Our DFT code, HSE06 single point with band energies (24 atoms, 54 k-points, bands at 4 k-points): 5.7 min on 16 vCPUs (AMD EPYC).", "Our DFT code, r²SCAN single point with band energies (24 atoms, 75 k-points, bands at 4 k-points): 41 s on 4 vCPUs (AMD EPYC).", "Our DFT code, r²SCAN DFPT Γ-point phonons, permittivity and Born charges with their ground state (24 atoms, 72 k-points, further k-points of its own for the field's response): 3.7 min on 16 vCPUs (AMD EPYC).", "pydefect, finite-size charge corrections, 16 runs: 2 to 4 s each on 4 vCPUs (AMD EPYC), summing to 44 s.", "Its runs, timed or not, include those on the perfect crystal, and the semilocal search for the defect's structures."]}}